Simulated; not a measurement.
{"material": "amorphous SiO₂/largely crystalline HfO₂ with an oxide layer of Tl, at 10.9×10¹⁴ cations/cm²", "family": "thinner and thicker dipole layers between amorphous silica and largely crystalline hafnia", "design": {"dopant": "Tl", "codopant": null, "share": 50, "cations": 12}, "added_cations_1e14_per_cm2": {"Tl": 10.88}, "method": "Learned potentials made this structure. NEP89 quenched the two films, and PET-MAD relaxed them, and then, with every mass set to 25 u, melted the middle of the stack at 5000 K, held it at 3200 K for 4.5 ps, cooled it to 1400 K in 9 ps and then to 100 K, and relaxed it. r²SCAN at 500 eV (PAW, Γ point, dipole correction) then relaxed it for up to 12 steps, towards 0.12 eV/Å. Atoms tagged 0 stayed where the potentials put them, and those tagged 2 moved as one body. The undoped stacks' and crystalline oxides' values were calculated beforehand in the DFT code, with the same PAW files. A threshold shift is the vacuum step of a blank, which is the same stack with a layer of HfO₂, less this stack's. The blank's layer has as many cations as this one. What HSE06 adds to the blank is taken from a blank with eight. No cell was tested for whether bonds still join the silica to the hafnia.", "check_against_measurements": "At this dose the method failed its check. With La, Al and Y, mean shifts from the blank were 0.37 V off, where predicting no shift gives 0.29, though the three came out in the measured order. From the stack with no layer, which wasn't the check's zero, they were 0.20 V off. The measured values were interpolated or scaled from other doses, and the other elements and quantities are unchecked at this one. No measured shift was compared for Tl.", "limits": "There is no silicon channel, gate metal or fixed charge, and the layer was put at the interface by hand. The potentials have no explicit long-range electrostatics. PET-MAD's energies favour large dipoles more than r²SCAN's do, so it probably exaggerates differences between layers. The slab's free faces can set its gap. The melt's height is fixed by an assumed volume for each oxide, which the added thickness mostly repeats.", "note": "This is one small glass. Its step scatters from glass to glass by 0.6 to 1.2 V, depending on the layer, so only the mean of many is a prediction. A state's shares are as the DFT code divides it among the atoms, and another division would give other shares.", "zero_of_the_shifts": "The blank only adds HfO₂ to HfO₂, which should shift nothing, yet its vacuum step lies 0.41 ± 0.05 V from that of the stack with no layer, for an unknown cause. So the zero of these shifts is unsure by about that much, and those from the blank were mostly more negative than the measured ones.", "threshold_shift_of_all_cells_V": {"mean": -1.462, "standard_error": 0.076, "cells": 119, "mean_from_the_stack_with_no_layer": -1.042}, "r2SCAN": {"vacuum_step_hafnia_less_silica_eV": -0.79, "slab_gap_eV": 2.623, "highest_filled_state_shares": {"Si": 0.0, "O": 0.53, "Hf": 0.04, "Tl": 0.43}, "lowest_empty_state_shares": {"Si": 0.01, "O": 0.23, "Hf": 0.02, "Tl": 0.75}, "threshold_shift_V": -1.139, "largest_force_left_eV_per_angstrom": 0.099, "dopants": {"Tl": {"effective_coordination_number": 2.76, "oxygen_bond_angstrom": 2.55, "share_of_its_oxygens_on_Si": 0.48, "share_of_its_oxygens_on_Hf": 0.59}}, "Si_O_Si_bridges": 44, "oxygens_on_one_Si": 8, "O_O_bonds": 0}, "structure_from_the_learned_potentials": {"cell_angstrom": [10.5, 10.5, 31.0], "elements": "Si Si O O Si O O Si O Si Si Si O O O O Si Si O O O O Si O O O O O Si O Si O O O O O Si O Si O Si O O O O O O O O O Si O Si Si Si Si O Si O O O O O Si Si O O O O O O Si O Hf O Hf O O O O O O O O O Hf O Hf Hf O O O O O O Hf Hf O Hf Hf O O O O O O Hf Hf O Hf Hf Hf O O Hf O Hf O O Hf O Hf O O Hf Hf O Hf O O O O O O Hf O O O O Hf O Hf O O Tl O O Tl Tl Tl Tl Tl O Tl Tl Tl O Tl O Tl Tl O", "tags": "011000010001101000101101010110100101011010111000000101110001111011010101222121111121211212211212111121122221112122212222222212112221112211221111111111111111111111", "positions_angstrom": [[4.136, 7.156, 6.563], [5.952, 1.673, 11.403], [7.434, 2.017, 10.848], [8.192, 3.64, 8.881], [0.783, 10.255, 6.215], [3.46, 0.611, 9.247], [5.888, 6.121, 8.782], [10.418, 6.584, 13.265], [10.328, 5.417, 8.16], [1.398, 2.364, 6.708], [1.23, 7.497, 6.134], [5.965, 9.032, 11.424], [9.783, 7.67, 12.171], [1.045, 3.868, 6.284], [2.493, 2.747, 10.263], [9.166, 0.664, 9.08], [3.33, 0.616, 7.64], [4.938, 7.411, 9.178], [0.416, 7.346, 14.544], [4.761, 0.127, 7.1], [5.972, 2.918, 15.444], [7.557, 6.432, 11.719], [5.347, 4.935, 7.759], [1.315, 4.664, 15.593], [4.253, 4.158, 8.669], [5.676, 0.12, 11.028], [7.31, 9.97, 7.316], [1.366, 6.462, 10.019], [8.573, 7.566, 11.066], [4.71, 5.647, 6.444], [8.533, 3.09, 10.363], [0.608, 2.029, 8.089], [0.932, 1.259, 5.579], [1.096, 0.497, 10.247], [3.703, 7.352, 8.122], [3.312, 5.073, 11.06], [5.804, 9.42, 7.384], [3.066, 0.7, 11.98], [7.993, 5.129, 12.589], [8.168, 1.87, 6.934], [0.038, 1.41, 9.456], [9.794, 10.191, 6.811], [5.962, 1.838, 13.042], [5.778, 8.912, 13.018], [8.286, 2.175, 14.272], [0.265, 6.257, 5.691], [1.03, 7.616, 7.763], [5.348, 8.243, 6.316], [2.071, 10.156, 7.233], [5.714, 8.797, 8.888], [7.937, 3.423, 7.308], [10.053, 2.555, 10.464], [8.584, 0.428, 7.558], [2.608, 1.11, 10.535], [3.771, 3.742, 10.184], [2.101, 6.17, 11.414], [6.418, 3.913, 7.131], [10.377, 4.962, 6.598], [2.784, 7.264, 5.706], [4.998, 7.759, 10.802], [2.59, 7.507, 12.126], [8.656, 4.234, 11.461], [6.849, 4.334, 13.407], [0.256, 6.779, 8.928], [5.231, 2.666, 16.876], [7.572, 8.832, 10.998], [2.973, 2.084, 7.01], [9.381, 7.349, 9.651], [0.846, 8.879, 5.364], [0.949, 5.554, 12.447], [8.918, 4.305, 6.353], [6.842, 2.806, 14.084], [3.6, 0.29, 25.572], [10.219, 7.288, 24.109], [6.086, 2.039, 23.809], [8.75, 5.624, 21.498], [6.083, 5.538, 23.816], [1.918, 5.141, 20.835], [7.418, 6.78, 20.787], [9.948, 3.766, 21.949], [3.957, 6.284, 16.554], [4.309, 9.293, 19.527], [0.834, 9.037, 23.816], [1.677, 0.729, 18.501], [0.832, 5.539, 23.822], [0.834, 7.089, 20.161], [2.546, 7.55, 21.079], [2.306, 2.039, 25.201], [3.591, 0.267, 18.322], [8.848, 3.787, 25.577], [8.809, 2.044, 23.613], [7.057, 1.434, 20.558], [9.918, 0.477, 21.914], [3.562, 2.046, 23.617], [4.884, 7.328, 22.022], [10.219, 3.788, 24.106], [3.432, 1.78, 21.545], [1.65, 2.291, 20.964], [0.633, 3.799, 20.107], [8.708, 2.12, 21.467], [6.084, 9.038, 23.813], [10.162, 7.089, 21.919], [7.528, 3.911, 21.024], [3.56, 9.036, 23.62], [3.597, 3.788, 25.575], [8.806, 5.537, 23.62], [2.305, 5.537, 25.205], [3.875, 9.033, 21.486], [2.37, 10.439, 21.289], [4.023, 7.536, 18.063], [2.305, 9.037, 25.204], [0.676, 0.369, 20.291], [8.848, 0.291, 25.567], [8.846, 7.288, 25.579], [7.554, 9.037, 25.201], [4.458, 5.991, 19.475], [10.222, 0.289, 24.1], [6.407, 3.787, 25.626], [3.557, 5.537, 23.619], [7.556, 2.039, 25.197], [3.597, 7.287, 25.574], [4.972, 0.289, 24.102], [6.409, 0.29, 25.626], [1.157, 3.787, 25.632], [2.514, 4.919, 17.07], [7.554, 5.537, 25.204], [3.806, 3.398, 16.907], [5.986, 2.97, 20.076], [1.159, 0.289, 25.627], [1.156, 7.29, 25.636], [6.406, 7.289, 25.629], [9.854, 2.041, 19.777], [4.808, 0.29, 22.045], [0.279, 8.971, 19.693], [4.968, 3.788, 24.101], [8.808, 9.034, 23.618], [4.59, 3.705, 21.644], [9.944, 5.516, 19.816], [0.834, 2.04, 23.813], [4.969, 7.286, 24.103], [1.869, 6.683, 18.303], [3.762, 5.744, 21.292], [3.145, 9.183, 17.176], [4.297, 1.77, 19.738], [7.684, 9.077, 21.344], [9.156, 5.571, 13.646], [4.991, 2.865, 10.833], [4.233, 0.042, 14.118], [6.557, 7.033, 15.593], [0.02, 2.148, 17.027], [0.781, 8.979, 16.921], [4.432, 6.702, 13.394], [5.907, 8.072, 17.62], [9.93, 5.952, 16.365], [7.04, 5.979, 18.613], [0.786, 3.186, 13.65], [6.191, 3.155, 18.11], [8.31, 10.281, 14.046], [4.967, 1.053, 17.067], [1.288, 9.534, 12.883], [7.174, 10.044, 18.079], [1.274, 3.794, 18.265]]}, "structure_after_r2SCAN": {"cell_angstrom": [10.5, 10.5, 31.0], "elements": "Si Si O O Si O O Si O Si Si Si O O O O Si Si O O O O Si O O O O O Si O Si O O O O O Si O Si O Si O O O O O O O O O Si O Si Si Si Si O Si O O O O O Si Si O O O O O O Si O Hf O Hf O O O O O O O O O Hf O Hf Hf O O O O O O Hf Hf O Hf Hf O O O O O O Hf Hf O Hf Hf Hf O O Hf O Hf O O Hf O Hf O O Hf Hf O Hf O O O O O O Hf O O O O Hf O Hf O O Tl O O Tl Tl Tl Tl Tl O Tl Tl Tl O Tl O Tl Tl O", "tags": "011000010001101000101101010110100101011010111000000101110001111011010101222121111121211212211212111121122221112122212222222212112221112211221111111111111111111111", "positions_angstrom": [[4.136, 7.156, 6.563], [5.978, 1.702, 11.408], [7.463, 2.08, 10.883], [8.192, 3.64, 8.881], [0.783, 10.255, 6.215], [3.46, 0.611, 9.247], [5.888, 6.121, 8.782], [10.458, 6.593, 13.233], [10.328, 5.417, 8.16], [1.398, 2.364, 6.708], [1.23, 7.497, 6.134], [5.993, 9.071, 11.395], [9.821, 7.688, 12.15], [1.045, 3.868, 6.284], [2.508, 2.755, 10.266], [9.166, 0.664, 9.08], [3.33, 0.616, 7.64], [4.938, 7.411, 9.178], [0.492, 7.323, 14.513], [4.761, 0.127, 7.1], [6.318, 2.922, 15.447], [7.574, 6.486, 11.74], [5.347, 4.935, 7.759], [1.776, 4.665, 15.517], [4.253, 4.158, 8.669], [5.715, 0.158, 10.985], [7.31, 9.97, 7.316], [1.379, 6.457, 10.004], [8.595, 7.595, 11.061], [4.71, 5.647, 6.444], [8.565, 3.128, 10.362], [0.608, 2.029, 8.089], [0.932, 1.259, 5.579], [1.104, 0.504, 10.254], [3.703, 7.352, 8.122], [3.34, 5.091, 11.044], [5.804, 9.42, 7.384], [3.109, 0.725, 11.975], [8.056, 5.156, 12.547], [8.168, 1.87, 6.934], [0.042, 1.406, 9.459], [9.794, 10.191, 6.811], [6.007, 1.84, 13.05], [5.806, 8.963, 12.985], [8.467, 2.189, 14.012], [0.265, 6.257, 5.691], [1.03, 7.616, 7.763], [5.348, 8.243, 6.316], [2.071, 10.156, 7.233], [5.714, 8.797, 8.888], [7.937, 3.423, 7.308], [10.07, 2.556, 10.464], [8.584, 0.428, 7.558], [2.619, 1.118, 10.539], [3.785, 3.749, 10.187], [2.131, 6.191, 11.395], [6.418, 3.913, 7.131], [10.377, 4.962, 6.598], [2.784, 7.264, 5.706], [5.023, 7.775, 10.798], [2.634, 7.531, 12.085], [8.731, 4.346, 11.364], [6.915, 4.312, 13.307], [0.256, 6.779, 8.928], [5.632, 2.566, 16.884], [7.599, 8.864, 10.971], [2.973, 2.084, 7.01], [9.39, 7.366, 9.641], [0.846, 8.879, 5.364], [0.992, 5.569, 12.422], [8.918, 4.305, 6.353], [7.005, 2.797, 13.993], [4.117, 0.125, 25.553], [10.737, 7.122, 24.09], [6.603, 1.873, 23.79], [9.243, 5.444, 21.486], [6.601, 5.372, 23.797], [2.44, 4.977, 20.759], [7.914, 6.611, 20.799], [10.468, 3.598, 21.92], [4.448, 6.115, 16.558], [4.724, 9.124, 19.502], [1.352, 8.871, 23.797], [2.174, 0.584, 18.474], [1.35, 5.373, 23.803], [1.332, 6.92, 20.188], [3.025, 7.368, 21.143], [2.824, 1.874, 25.182], [4.079, 0.119, 18.285], [9.366, 3.622, 25.558], [9.326, 1.878, 23.594], [7.58, 1.261, 20.526], [10.436, 0.318, 21.894], [4.079, 1.88, 23.598], [5.394, 7.176, 22.004], [10.737, 3.623, 24.087], [3.944, 1.61, 21.532], [2.184, 2.14, 20.898], [1.133, 3.644, 20.075], [9.219, 1.952, 21.444], [6.602, 8.872, 23.794], [10.66, 6.926, 21.908], [8.033, 3.74, 21.006], [4.078, 8.871, 23.601], [4.115, 3.622, 25.556], [9.324, 5.372, 23.601], [2.823, 5.371, 25.186], [4.363, 8.866, 21.483], [2.86, 10.288, 21.32], [4.487, 7.406, 18.063], [2.823, 8.871, 25.185], [1.196, 0.218, 20.288], [9.366, 0.125, 25.548], [9.364, 7.122, 25.56], [8.072, 8.871, 25.182], [4.963, 5.896, 19.488], [10.74, 0.123, 24.081], [6.924, 3.621, 25.608], [4.074, 5.372, 23.6], [8.074, 1.874, 25.178], [4.114, 7.122, 25.555], [5.49, 0.123, 24.083], [6.927, 0.124, 25.608], [1.674, 3.621, 25.614], [2.922, 4.808, 17.04], [8.072, 5.371, 25.185], [4.181, 3.244, 16.965], [6.49, 2.789, 20.064], [1.677, 0.124, 25.608], [1.674, 7.125, 25.617], [6.924, 7.123, 25.61], [10.364, 1.876, 19.75], [5.316, 0.113, 22.021], [0.817, 8.814, 19.694], [5.486, 3.622, 24.082], [9.326, 8.869, 23.6], [5.107, 3.531, 21.613], [10.442, 5.364, 19.808], [1.352, 1.874, 23.794], [5.487, 7.12, 24.084], [2.368, 6.561, 18.289], [4.267, 5.592, 21.287], [3.637, 9.045, 17.125], [4.814, 1.572, 19.722], [8.242, 8.917, 21.31], [9.212, 5.571, 13.614], [5.009, 2.886, 10.843], [4.325, 0.036, 14.16], [6.747, 6.594, 15.608], [0.478, 1.938, 17.062], [1.237, 8.787, 17.001], [4.558, 6.726, 13.324], [6.363, 7.938, 17.601], [10.29, 5.784, 16.333], [7.508, 5.85, 18.627], [1.043, 3.175, 13.611], [6.615, 3.044, 18.102], [8.436, 10.31, 13.923], [5.437, 0.936, 17.011], [1.394, 9.496, 12.932], [7.66, 9.855, 17.974], [1.659, 3.669, 18.189]]}, "run_times": ["melt and quench of 2 cells with the learned potential PET-MAD, 64 runs (162 atoms): 2,665 to 5,609 s each on 4 vCPUs (AMD EPYC, Intel Xeon).", "r²SCAN relaxation, 119 runs (162 atoms): 107 to 829 s each on 16 vCPUs (AMD EPYC, Intel Xeon).", "HSE06 single point, 4 runs (162 atoms): 426 to 900 s each on 16 vCPUs (AMD EPYC, Intel Xeon)."]}